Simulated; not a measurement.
{"formula": "Y3AlSe6", "space_group": "Cmc2_1", "property": "second-order optical susceptibility", "method": {"name": "r²SCAN perturbation theory to third order, for the electrons at low frequency with the ions held, on the structure from r²SCAN+rVV10", "program": "The DFT code, with our own scripts for the figures over directions", "known_error": "In our tests on 17 crystals with gaps over 1.5 eV in r²SCAN, a main entry was typically 15% from the one measured with infrared light and at worst 3 times it, in NaNO₂, and small entries were far rougher."}, "notes": ["The response has local fields but no excitons, and keeps r²SCAN's own gap, which is about 2.2 eV on its k-mesh, though a mesh can miss the band edges.", "d is half of χ⁽²⁾, in Voigt's notation with x, y and z along a, b and c. Symmetry, and Kleinman's at low frequency, gives the entries that aren't listed, and all change sign in the inverted crystal.", "A powder's d is Kurtz and Perry's root mean square over orientations, which ignores phase matching. The largest d is a size, without its sign.", "Miller's ratio is the powder's d over the cube of the mean linear susceptibility.", "The remaining notes are on the crystal's structure and ground state.", "The gap in r²SCAN+rVV10 is typically 20 to 30% too narrow, by our tests."], "values": {"powder_d_pm_per_V": 7.73, "largest_d_with_pump_and_harmonic_polarised_alike_pm_per_V": 11.6, "light_polarised_for_that_d": "along c", "d_pm_per_V": {"d33": -11.6, "d32": 8.22, "d31": 7.24}, "refractive_indices_for_light_polarised": {"along a": 2.606, "along b": 2.546, "along c": 2.577}, "miller_ratio_pm_per_V": 0.043}, "structure": {"cell": {"a": 11.152, "b": 13.795, "c": 6.698}, "sites": [["Y", "4a", 0, 0.0969, 0], ["Y", "8b", 0.183, 0.4014, 0.0986], ["Al", "4a", 0, 0.2973, 0.6368], ["Se", "4a", 0, 0.2813, 0.2836], ["Se", "4a", 0, 0.4585, 0.7785], ["Se", "8b", 0.1633, 0.0344, 0.2978], ["Se", "8b", 0.1668, 0.2321, 0.813]], "relaxed_in": "r²SCAN+rVV10", "starting_structure": "a calculated one from the Alexandria database"}, "ground_state": {"method": "r²SCAN+rVV10", "program": "dft", "energy_above_hull_meV_per_atom": 2, "magnetic_order": "none"}, "run_times": {"this_property": ["r²SCAN DFPT Raman tensors and χ⁽²⁾ with their ground state (20 atoms, 36 k-points, 80-point k-mesh for the density and further k-points of its own for the field's response): 20 min on 16 vCPUs (Intel Xeon)."]}}